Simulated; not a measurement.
{"formula": "Rb2ThI5Cl", "space_group": "I4mm", "property": "relaxed structure and formation energy", "method": {"name": "r²SCAN+rVV10", "program": "our DFT code"}, "notes": ["A learned potential took the relaxation's first steps, and DFT finished it. No distortion of lower symmetry was looked for, except any that an order of spins or orbitals brings, so the crystal may be unstable against one.", "The values with spin–orbit coupling rest on a further run, with no atom moved. All the others leave it out. In our tests on ThN and ThTe, the coupling raised the formation energy by 0.01 eV per atom in our DFT code, but by 0.06 and 0.03 in VASP.", "The hull is built from a list of measured and predicted phases of these elements, in the same method. Most of those were relaxed by a learned potential and then loosely by DFT, which in a few left the potential's cell as it was.", "In our tests the cohesive energies of Th to Cm missed by up to 1 eV per atom.", "A label such as I1 counts that element's sites, in the structure's order.", "The formation energy is relative to bcc Rb, fcc Th, solid I₂ and Cl₂ molecules.", "Our list of phases has no other structure of this formula, so none was compared.", "Thorium has no stable isotope, so this crystal is radioactive.", "The gap of a halide in r²SCAN+rVV10 is typically 25 to 35% too narrow, by our tests.", "With spin–orbit coupling a gap in r²SCAN+rVV10 is usually too narrow, so it needn't be nearer the real one than the gap without."], "values": {"formation_energy_eV_per_atom": -1.7, "energy_above_hull_meV_per_atom": 42, "cohesive_energy_eV_per_atom": 3.54, "band_gap_eV": 3.3, "gap_is_direct": true, "least_direct_gap_eV": 3.3, "density_g_per_cm3": 4.48, "volume_Å3_per_atom": 44.23, "magnetic_order": "none", "formation_energy_with_spin_orbit_eV_per_atom": -1.69, "band_gap_with_spin_orbit_eV": 3.06, "least_direct_gap_with_spin_orbit_eV": 3.06, "dimensions_of_bonding": 3, "is_polar": true, "nearest_neighbours_Å": {"Th–Cl": 2.63, "Th–I": 3.03, "Rb–I": 4.05}, "neighbours": {"Rb": "10 I (4 at 4.05, 4 at 4.12 and 2 at 4.23 Å)", "Th": "1 Cl at 2.63 Å and 5 I (1 at 3.03 and 4 at 3.07 Å) [ThClI₅ octahedron]", "I1": "1 Th at 3.03 Å and 4 Rb at 4.23 Å", "I2": "1 Th at 3.07 Å and 4 Rb (2 at 4.05 and 2 at 4.12 Å)", "Cl": "1 Th at 2.63 Å"}, "shortest_distances_of_other_pairs_Å": {"Rb–Cl": 4.23}, "lowest_mixture_of_other_formulas": [{"formula": "Rb2ThI6", "space_group": "P2_1/c", "share_of_atoms": 0.833, "formation_energy_eV_per_atom": -1.584, "structure_is_from": "Alexandria"}, {"formula": "Rb2ThCl6", "space_group": "C2/c", "share_of_atoms": 0.167, "formation_energy_eV_per_atom": -2.536, "structure_is_by_analogy": true}], "energy_above_that_mixture_meV_per_atom": 42}, "structure": {"cell": {"a": 8.458, "c": 11.13}, "sites": [["Rb", "4b", 0, 0.5, 0], ["Th", "2a", 0, 0, 0.2438], ["I", "2a", 0, 0, 0.5161], ["I", "8c", 0.2435, 0.2435, 0.7549], ["Cl", "2a", 0, 0, 0.0073]], "relaxed_in": "r²SCAN+rVV10", "before_relaxation": {"source": "a calculated one from the Alexandria database", "space_group": "I4mm", "cell": {"a": 8.716, "c": 11.522}, "sites": [["Rb", "4b", 0, 0.5, 0], ["Th", "2a", 0, 0, 0.25], ["I", "2a", 0, 0, 0.5158], ["I", "8c", 0.2493, 0.2493, 0.7565], ["Cl", "2a", 0, 0, 0.0216]]}}, "notes_on_the_results": {"notes": ["No moments survive from a start with parallel spins.", "The band gap is direct, at Γ."], "on_the_method": {"known_error": "On compounds with a large volume per atom in our tests, it missed measured formation enthalpies by 0.06 eV per atom and volumes by 1.7% on average. Its competing phases and elements may have used any of our builds. Put on one zero, their energies agreed within 0.13 meV per atom in nine of ten, but about one magnetic run in fifty ended in another state."}}, "run_times": {"relaxation_and_ground_state": ["The learned potential PET-MAD, first guess at the structure, which DFT may not use (9 atoms): 11 s on 4 vCPUs (Intel Xeon).", "Our DFT code, r²SCAN+rVV10 single point, 2 runs (9 atoms): 9 s (3×3×3 k-mesh, spin-polarised) and 12 s (16 k-points) on 4 vCPUs.", "Our DFT code, r²SCAN+rVV10 relaxation (9 atoms, 3×3×3 k-mesh, 7 steps): 12 s on 4 vCPUs (AMD EPYC).", "Our DFT code, r²SCAN+rVV10 relaxation (9 atoms, 5×5×5 k-mesh, 2 steps): 6 s on 16 vCPUs (AMD EPYC).", "Our DFT code, r²SCAN+rVV10 single point with band energies, 2 runs (9 atoms, 3×3×3 k-mesh): 7 s (bands at 3 k-points) and 31 s (bands at 37 k-points) on 4 vCPUs.", "Our DFT code, r²SCAN+rVV10+SOC single point with band energies, 2 runs (9 atoms, 16 k-points): 10 s (with a search for the band edges over many further k-points) and 34 s (bands at 8 k-points) on 16 vCPUs.", "Together these used 19 vCPU-minutes."]}}